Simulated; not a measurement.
{"formula": "Sr3Cu2In4", "space_group": "C2/m", "property": "optical response and colour of a metal", "method": {"name": "r²SCAN", "program": "dft", "known_error": "In our tests on 21 metals, its reflectance near 633 nm missed the measured one by 4 percentage points in the median, but by 19 to 28 in copper, TiN and AuAl₂, and in an earlier test by 38 in VN."}, "notes": ["The spectrum is that of independent particles, without local fields or spin–orbit coupling. The free electrons' damping isn't calculated, but taken as 0.1 eV. The transitions between bands are smeared by 0.1 eV, and their lifetimes, which would smooth peaks and dips, are left out.", "A reflectance is a flat surface's at normal incidence, and the colour is that of its mirror reflection in daylight. They and ε are means over polarisations. The film is free-standing and has that mean ε, and the sunlight is AM1.5G. The sphere is far smaller than the wavelength, and a value for a range is a mean over photon energy. The dip is the lowest clear local minimum from 390 to 750 nm, and its place is only rough.", "r²SCAN puts the filled d bands of Cu too high, so any transitions from them begin too low, in a true metal by some tenths of an eV.", "The lowest plasmon is taken as the first energy at which ε₁ rises through zero with an ε₂ under 2, or under 5 if that zero is sharp. The strongest peak of energy loss can lie far higher. Over 8 eV ε₁ often grazes zero, so the plasmon can be many eV wide, and another zero could have counted. Its energy hasn't been tested against measurement."], "values": {"unscreened_plasma_energy_of_free_electrons_eV": 3.27, "least_unscreened_plasma_energy_over_polarisations_eV": 2.33, "polarisation_of_plasmon_and_onset": "in the direction in which the crystal conducts best", "lowest_plasmon_eV": 10.86, "interband_onset_eV": null, "reflectance_percent": {"450 nm": 45, "550 nm": 61, "633 nm": 65, "650 nm": 65}, "permittivity_at_633_nm": {"ε1": -10, "ε2": 16}, "dip_in_reflectance": {"wavelength_nm": 410, "reflectance_percent": 42}, "interband_ε2": {"0.5 eV": 45, "0.75 eV": 25, "1 eV": 21, "1.25 eV": 29, "1.5 eV": 36, "2 eV": 15, "3 eV": 8.8, "5 eV": 3.9}, "plasmonic_quality_−ε1/ε2_at_633_nm": 0.63, "colour_CIELAB": {"L*": 82, "a*": -1, "b*": 15, "C*": 15}, "sunlight_absorbed_by_an_opaque_piece_percent": 41, "daylight_through_a_10_nm_film_percent": 34, "width_of_hyperbolic_range_eV": 0.0, "absorption_of_a_small_sphere_in_water_um2_per_um3": {"400 to 700 nm": 25, "700 to 1350 nm": 4.7}, "mean_interband_ε2_from_800_to_2500_nm": 29}, "structure": {"cell": {"a": 11.648, "b": 4.754, "c": 9.454, "beta": 110.64}, "sites": [["Sr", "2a", 0, 0, 0], ["Sr", "4i", 0.3195, 0, 0.3604], ["Cu", "4i", 0.4044, 0, 0.7334], ["In", "4i", 0.0238, 0, 0.3542], ["In", "4i", 0.2611, 0, 0.9125]], "relaxed_in": "r²SCAN", "starting_structure": "a calculated one from the Alexandria database"}, "ground_state": {"method": "r²SCAN", "program": "dft", "energy_above_hull_meV_per_atom": 66, "magnetic_order": "none"}, "notes_on_the_results": {"notes": ["The free electrons' plasma energy is 3.27 eV (4.0 along b, 3.2 nearly perpendicular to the ab plane and 2.3 at 9° from a). The plasmon is given for light polarised in the direction in which the crystal conducts best. That polarisation's ε₁ first rises through zero at 1.03 eV, but with an ε₂ of 18 that is too damped to count as a plasmon. The lowest zero that is sharp, or has little loss, is the plasmon at 10.86 eV.", "Up to 8 eV, the mean ε₂ of the transitions between bands has local peaks of 37 at 1.4 eV and 10 at 3.3 eV. For light polarised in the direction in which the crystal conducts best, the ε₂ of the transitions between bands is already over 1 at 0.3 eV, the lowest energy that is looked at, so no onset is given. A clear window, in which it stays under 1 just above the plasmon, is looked for only where the plasmon lies under 5 eV.", "At 633 nm, by axis, ε is −14 + 17i nearly perpendicular to the bc plane, −11 + 16i along b and −5.9 + 16i at 4° from c. Depending on the polarisation, the reflectance runs from 59 to 71%, a contrast of 12 points.", "The absorption of a small sphere of it in water has no strong, clear peak between 0.5 and 5 eV, but rises to 129 μm² per μm³ by 5 eV. The sphere's plasmon needs ε₁ near −3.5 and a small ε₂.", "From 0.37 eV to 1.19 eV, ε₁ is negative for one polarisation and positive for another, and that is the widest of several such stretches. But to count as hyperbolic it has to be larger in size than ε₂ in both, and no such range is 0.05 eV wide. Within that stretch it comes nearest at 0.82 eV, where ε is −14 + 23i along b and 15 + 26i perpendicular to the bc plane."]}, "run_times": {"this_property": ["r²SCAN single point with independent-particle optics (9 atoms, 240 k-points, 120-point k-mesh for the optics, 144 bands, k·p interpolation between the k-points): 2.1 min on 4 vCPUs (AMD EPYC)."]}}